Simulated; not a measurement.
{"formula": "Cd3ZnTe4", "space_group": "P-43m", "property": "surface energy and band edges", "of": {"face": "(1 0 0)", "termination": "half a plane of Cd, with 2 Te at 1.67 Å beneath it as cut"}, "method": {"name": "r²SCAN+rVV10 on a slab, with HSE06 for the band edges that are marked so", "program": "dft", "known_error": "In our tests on ten faces, ionisation energies were on average 0.4 eV off in HSE06 and 0.8 in r²SCAN, and up to 1.1 and 1.7 too low (MgO), and seven faces' affinities 0.3 and 0.4 eV off on average, and up to 0.9 and 1.2; the surface energy is untested."}, "notes": ["The cut leaves half of one plane on each side, and a face that ends in a whole plane can have very different values.", "The cut breaks 9.7 Cd–Te (2.82 Å) bonds per nm², for the two new faces together.", "The slab is bare and stoichiometric. A learned potential (PET-OMat) chose its cut and starting positions, from which r²SCAN+rVV10 relaxed it, with its middle held. A reconstruction may have been missed.", "The remaining notes are on the crystal's structure and ground state.", "The gap in r²SCAN+rVV10 is typically 20 to 30% too narrow, by our tests.", "With spin–orbit coupling a gap in r²SCAN+rVV10 is usually too narrow, so it needn't be nearer the real one than the gap without."], "caution": "Some of these results are doubtful; see the notes after them.", "structure": {"cell": {"a": 6.406}, "sites": [["Cd", "3c", 0, 0.5, 0.5], ["Zn", "1a", 0, 0, 0], ["Te", "4e", 0.2393, 0.2393, 0.2393]], "relaxed_in": "r²SCAN+rVV10", "starting_structure": "an ordered model of a disordered alloy, made by putting other elements into a structure from the Materials Project or the Crystallography Open Database and relaxing it with the learned potential PET-OMat", "slab": {"atoms": 24, "thickness_A": 19.2, "surface_cell": {"a": 6.41, "b": 6.41, "gamma": 90.0}}}, "values": {"surface_energy_J_per_m2": 0.48, "ionisation_energy_eV": 5.26, "electron_affinity_eV": 3.97, "ionisation_energy_hse06_eV": 5.48, "electron_affinity_hse06_eV": 3.76, "gap_at_face_eV": 1.29, "tensile_surface_stress_averaged_over_directions_N_per_m": 0.1, "outer_atoms_move_out_from_slab_middle_A": {"Cd": -1.48}}, "ground_state": {"method": "r²SCAN+rVV10", "program": "dft", "energy_above_hull_meV_per_atom": 8, "magnetic_order": "none"}, "notes_on_the_results": {"notes": ["Relaxing moves Cd atoms by up to 1.5 Å, so the values are of a face that has rearranged, and may no longer end as it was cut.", "The values leave out spin–orbit coupling, which takes the crystal's gap from 1.29 to 1.03 eV, and can move both band edges."]}, "run_times": {"this_property": ["The learned potential PET-OMat, first guess at the structure, which DFT may not use (8 atoms): 7 s on 4 vCPUs (AMD EPYC).", "The learned potential PET-OMat, screening and relaxations of candidate slabs, 3 runs (at most 128 atoms): from 47 s (1 face) to 3.1 min (9 faces) on 16 vCPUs (AMD EPYC), summing to 5.7 min.", "r²SCAN+rVV10 single point, 6 runs (cell with vacuum): from 17 s (24 atoms, 16 k-points) to 71 s (72 atoms, 4 k-points) on 16 vCPUs (AMD EPYC), summing to 4.0 min.", "r²SCAN+rVV10 single point, 6 runs: from 9 s (8 atoms, 4×4×4 k-mesh) to 30 s (24 atoms, 4 k-points, cell with vacuum) on 4 vCPUs (AMD EPYC), summing to 1.8 min.", "r²SCAN+rVV10 relaxation in a fixed cell, 5 runs (cell with vacuum): from 14 s (16 atoms, 9 k-points, 6 steps) to 71 s (48 atoms, 3 k-points, 6 steps) on 16 vCPUs (AMD EPYC), summing to 3.0 min.", "r²SCAN+rVV10 single point with band energies, 2 runs (cell with vacuum): 27 s (24 atoms, 16 k-points, bands at 11 k-points) and 53 s (40 atoms, 12 k-points, bands at 14 k-points) on 16 vCPUs (AMD EPYC).", "r²SCAN+rVV10 single point with band energies, 2 runs (8 atoms, bands at 1 k-point): 7 s (32 k-points) and 10 s (54 k-points) on 4 vCPUs (AMD EPYC).", "HSE06 single point with band energies (8 atoms, 54 k-points, bands at 1 k-point): 36 s on 16 vCPUs (AMD EPYC).", "HSE06 single point, 2 runs (4 k-points, cell with vacuum): 2.0 min (16 atoms) and 10 min (24 atoms) on 16 vCPUs (AMD EPYC).", "Together these used 7.3 vCPU-hours.", "These runs were for 3 cuts of its faces together."]}}